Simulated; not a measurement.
{"formula": "LaAsO4", "space_group": "I4_1/a", "property": "point defect", "of": {"defect": "interstitial H"}, "method": {"name": "r²SCAN supercell at one k-point, searched from several starting structures in PBEsol, corrected for its size, and set against HSE06's band edges", "program": "VASP 6.6.1, with our DFT code for the band edges and the permittivity, and pydefect 0.10.1 for the correction"}, "notes": ["Charges from +1 to −1 were calculated, in a supercell of 60 atoms whose images lie 10.1 Å apart. There, at one mean-value k-point, away from Γ, VASP relaxed ten defect structures with PBEsol, and then, with r²SCAN, the best at each charge that the defect held. A relaxation stops, often at its first step in the second functional, once it is predicted to gain under 4 meV more in the first or 8 meV in the second, and that gain is counted. One that runs out of steps may have up to 50 meV left. The size correction (after Kumagai and Oba) uses a static permittivity of 12.6 to 15.5 by axis.", "Only its likeliest places were calculated, so a lower one may have been missed. Only the nearest neighbours are listed, so longer bonds may be left out. HSE06 often makes so wide a gap too narrow, by a few tenths of an eV or, in the widest, by over 2 eV, so levels may lie further from one edge or both than is given, and one just inside the true gap may be missed. The edges' error also passes into the formation energies of charged states, and of those with a shallow or localised carrier.", "The remaining notes are on the crystal's structure and ground state.", "A real form can lie above another if it is made at high pressure or temperature. DFT can also misrank two forms, as r²SCAN puts rutile above anatase, and hcp Co above bcc.", "The gap in r²SCAN is typically 20 to 30% too narrow, by our tests."], "caution": "The crystal's structure or ground state is in some doubt; see the notes after the results.", "structure": {"origin_choice": 2, "cell": {"a": 5.189, "c": 11.881}, "sites": [["La", "4a", 0, 0.25, 0.125], ["As", "4b", 0, 0.25, 0.625], ["O", "16f", 0.129, 0.0061, 0.7014]], "relaxed_in": "r²SCAN", "starting_structure": "a calculated one from the Materials Project"}, "values": {"host_band_gap_eV": 6.28, "stable_charges": [1, -1], "transition_levels": [{"charges": "+1/-1", "above_valence_band_eV": 4.23, "below_conduction_band_eV": 2.04}], "formation_energy_with_fermi_level_at_valence_band_top_eV": {"+1": -2.03, "0": 2.57, "-1": 6.43}, "formation_energy_with_fermi_level_in_mid_gap_eV": 1.1, "growth_for_these_energies": {"favours_the_defect": "most", "chemical_potentials_from_elements_at_0_K_eV": {"H": -0.71}, "in_equilibrium_with": ["H₂ gas at 1000 K and 1 bar"]}, "capture_of_a_carrier": {"charge_before": -1, "captures": "hole", "zero_phonon_line_eV": 3.86, "relaxation_energy_eV": 1.43, "mean_phonon_energy_meV": 60, "huang_rhys_factor": 24.1, "classical_barrier_to_nonradiative_capture_eV": 1.03, "emission_peak_if_radiative_eV": 2.43, "emission_width_at_300_K_eV": 0.76}}, "ground_state": {"method": "r²SCAN", "program": "our DFT code", "energy_above_hull_meV_per_atom": 8, "magnetic_order": "none"}, "notes_on_the_results": {"notes": ["Aligned by the mean electrostatic potential, HSE06's valence-band top lies 0.80 eV below r²SCAN's, and its conduction-band bottom 0.52 eV above r²SCAN's, whose gap is 4.96 eV with the supercell's settings. Unless it is said below, a deep level stays put while those edges move, so its depth changes by that edge's shift.", "The level (+1/−1) takes more than one electron at once (negative U), and there the charge 0 lies 0.37 eV higher.", "At a charge of +1, it has 1 O at 1.06 Å. At a charge of −1, it has 1 O at 0.99 Å.", "At a charge of −1 the defect can capture a hole from the valence-band top, which frees 3.86 eV. The atoms then move, by 3.1 amu^½ Å in mass-weighted distance, and give 1.43 eV to phonons, so the emission peaks at 2.43 eV. Of that relaxation, 0.36 eV is the correction for the cell's size, mostly for the ions' polarisation beyond it. The motion and its forces are only those within the cell. By the forces that set off that motion, the phonons' mean energy is 60 meV, and so the Huang–Rhys factor is 24. That makes the band 0.69 eV wide at half its height in the cold, and 0.76 eV at 300 K. The two states' parabolas cross 1.0 eV up, which is the classical barrier to capture without light. Any error in HSE06's gap passes into these energies. This capture is at the level (0/−1), 3.86 eV above the valence-band top and 2.41 eV below the conduction-band bottom. That isn't among the levels above, since the state at a charge of 0 misses being stable by 0.37 eV where it comes nearest. In that state, with one unpaired electron and 79% of the atoms' spin on one As and two O, it has 1 O at 1.02 Å. Stiff modes rule the phonons' mean energy, so the Huang–Rhys factor is a lower bound. The hole is taken from its band's edge, though by this method it first traps itself in this crystal, by 0.72 eV, which would lower the zero-phonon line by as much. In our tests in GaN, this method's emission peaks were 0.15 to 0.9 eV too low.", "Much of the conduction-band bottom lies on La, whose 4f levels r²SCAN misplaces, so the defect's levels are less sure than usual. In r²SCAN the lowest state at a charge of −1 came from the proton's own structure, and lies 0.00 eV below the best from the other starting structures. From +1 to that state the H stays bonded to O, and one As–O bond lengthens from 1.68 to 2.10 Å.", "H is bonded at −1 as it is at +1, so it isn't a hydride there, and the two electrons are on the host.", "H₂ is taken as no richer than at 1000 K and 1 bar, and all else is at 0 K. Steam and hydrogen's other gaseous compounds are counted only as solids at 0 K, so in a crystal that hydrogen reduces easily the true formation energy is higher. With the Fermi level less than 2.03 eV above the valence-band top its energy is below zero, so it would form until it had pushed the Fermi level back.", "The remaining notes are on the crystal's structure and ground state.", "The crystal lies 8 meV per atom above another structure of this formula, one from the Materials Project in space group P2_1/c."], "on_the_method": {"known_error": "This sort of defect wasn't checked systematically, but donors' levels deeper than 0.1 eV were 0.4 eV from measured ones on average, and anion vacancies' 0.6 eV; formation energies were 0.5 eV off for Schottky and Frenkel pairs, nearly all in halides, and a like calculation of neutral oxygen vacancies was 0.8 eV off."}}, "run_times": {"this_property": ["Our DFT code, r²SCAN single point (12 atoms, 75 k-points): 8 s on 4 vCPUs (Intel Xeon).", "Our DFT code, HSE06 single point with band energies (12 atoms, 32 k-points, bands at 4 k-points): 36 s on 16 vCPUs (Intel Xeon).", "Our DFT code, r²SCAN single point with band energies (12 atoms, 128 k-points, bands at 4 k-points): 7 s on 4 vCPUs (Intel Xeon).", "Our DFT code, r²SCAN DFPT Γ-point phonons, permittivity and Born charges with their ground state (12 atoms, 75 k-points, further k-points of its own for the field's response): 13 s on 16 vCPUs (AMD EPYC).", "pydefect, finite-size charge corrections, 12 runs: 2 to 3 s each on 4 vCPUs (AMD EPYC), summing to 29 s.", "Its runs, timed or not, include those on the perfect crystal, and any on an element, but not those behind its hull of competing phases."]}}